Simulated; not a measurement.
{"formula": "CuRuO(AsO4)", "space_group": "P-1", "property": "orbital make-up of the electronic states", "method": {"name": "r²SCAN, with Löwdin's projections of the states", "program": "our DFT code", "known_error": "In our tests on 61 crystals, our DFT code and VASP agreed within 0.05 eV on a centre and 1 point on a share nine times in ten, but another choice of orbitals often changes a share by 10 to 60% of itself, and typically moves a centre by 0.1 eV, or by 0.3 for an early metal's d and 0.7 for a metal's p."}, "notes": ["Our DFT code projects the states on free atoms' orbitals, made orthogonal by Löwdin's method, and our own script averages over energy, so counts and shares are approximate.", "A shell's centre is the mean energy of the middle 80% of its filled states, over all its element's atoms, and its marks are the means around their 10% and 90% points. Its count includes its share of the bonds, so a formally empty shell has one too.", "What a shell has below the lowest energy that is counted, as in the 2s bands of N, O and F, is left out, so its count can be short.", "Energies are from the valence-band top, and states are counted down to −12 eV, or −17 for As 4s. A shell may have gaps between its marks, so its centre is a mean and needn't be a level. Weight in a distant band can pull a mark far out, and the centre too.", "The shares of the highest filled and the lowest empty state are means over any states that are degenerate with them. Those within 0.3 eV can differ, since a flatter band nearby can outweigh that state.", "The rest of the states lies in shells that aren't named, such as most elements' outer s, or in no orbital, as between the atoms. Most metals' empty p shells aren't projected on, so their neighbours' counts and shares take in part of that weight.", "The remaining notes are on the crystal's structure and ground state.", "r²SCAN binds monovalent Cu in oxides too weakly against divalent Cu and the metal, by about 0.1 eV for each Cu atom in our test against measurement. So it makes Cu₂O unstable against CuO and Cu, though the real one is stable.", "r²SCAN can choose the wrong magnetic order, or give one to a crystal that really has none."], "caution": "The crystal's structure or ground state is in some doubt; see the notes after the results.", "structure": {"cell": {"a": 5.203, "b": 5.445, "c": 7.129, "alpha": 104.15, "beta": 101.48, "gamma": 107.72}, "sites": [["Cu", "2i", 0.3466, 0.7347, 0.2732], ["Ru", "1a", 0, 0, 0], ["Ru", "1b", 0, 0, 0.5], ["As", "2i", 0.3107, 0.6706, 0.7647], ["O", "2i", 0.0051, 0.6288, 0.8314], ["O", "2i", 0.1009, 0.9269, 0.2489], ["O", "2i", 0.3245, 0.8763, 0.6161], ["O", "2i", 0.3257, 0.3726, 0.6262], ["O", "2i", 0.414, 0.2152, 0.0254]], "relaxed_in": "r²SCAN", "starting_structure": "a calculated one from the Alexandria database"}, "values": {"filled_shells": {"Cu 3d": {"electrons_per_atom": 9.4, "centre_eV": -2.13, "lower_mark_eV": -4.7, "upper_mark_eV": -1.2}, "Ru 4d": {"electrons_per_atom": 6.2, "centre_eV": -2.61, "lower_mark_eV": -7.3, "upper_mark_eV": -0.3}, "As 4s": {"electrons_per_atom": 0.6, "centre_eV": -11.06, "lower_mark_eV": -11.4, "upper_mark_eV": -6.6}, "As 4p": {"electrons_per_atom": 1.2, "centre_eV": -7.36, "lower_mark_eV": -8.3, "upper_mark_eV": -3.9}, "O 2p": {"electrons_per_atom": 4.9, "centre_eV": -5.21, "lower_mark_eV": -8.2, "upper_mark_eV": -2.5}}, "shares_within_0.3_eV_of_the_valence_band_top_percent": {"Ru 4d": 57, "O 2p": 21, "Cu 3d": 18, "As 4p": 1, "the rest": 4}, "shares_within_0.3_eV_of_the_conduction_band_bottom_percent": {"Cu 3d": 59, "O 2p": 21, "Ru 4d": 12, "As 4p": 1, "As 4s": 1, "the rest": 6}, "shares_of_the_highest_filled_state_percent": {"Ru 4d": 58, "O 2p": 28, "Cu 3d": 9, "the rest": 4}, "shares_of_the_lowest_empty_state_percent": {"Cu 3d": 72, "O 2p": 20, "As 4p": 2, "As 4s": 1, "the rest": 6}}, "ground_state": {"method": "r²SCAN", "program": "our DFT code", "energy_above_hull_meV_per_atom": 51, "magnetic_order": "antiferromagnetic", "kind_of_order_is_decided_in_this_method": false}, "notes_on_the_results": {"notes": ["The remaining notes are on the crystal's structure and ground state.", "The crystal's relaxation moved far from the starting structure.", "The crystal's relaxation began in space group C2/c with 16 atoms in the primitive cell, and didn't keep that symmetry.", "The magnetic order is undecided, since the lowest states are too close to rank with confidence.", "Without a U, the gap in r²SCAN of a compound with moments on an open d shell can be several times too narrow.", "The ground state leaves out spin–orbit coupling, which is strong on Ru, and can change or remove the moments, and with them the order and any gap."]}, "run_times": {"this_property": ["Our DFT code, r²SCAN single point with density of states (32 atoms, 90 k-points, 594-point k-mesh for the density of states, spin-polarised): 11 min on 16 vCPUs (Intel Xeon)."]}}